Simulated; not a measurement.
{"formula": "KF·2H2O", "space_group": "Pmc2_1", "property": "point defect", "of": {"defect": "interstitial O"}, "method": {"name": "r²SCAN+rVV10 supercell at one k-point, searched from several starting structures in PBEsol, corrected for its size, and set against HSE06's band edges", "program": "VASP 6.6.1, with our DFT code for the band edges and the permittivity, and pydefect 0.10.1 for the correction"}, "notes": ["Charges from +2 to −2 were calculated, in a supercell of 64 atoms whose images lie 9.6 Å apart. There, at one mean-value k-point, away from Γ, VASP relaxed 23 defect structures with PBEsol, and then, with r²SCAN+rVV10, the best at each charge that the defect held. A relaxation stops, often at its first step in the second functional, once it is predicted to gain under 4 meV more in the first or 8 meV in the second, and that gain is counted. One that runs out of steps may have up to 50 meV left. The size correction (after Kumagai and Oba) uses a static permittivity of 3.7 to 4.6 by axis.", "Each charge's spin was chosen at a k-point that splits degenerate levels, and in PBEsol unless another came close there, so a higher one may be the true one. Only its likeliest places were calculated, so a lower one may have been missed. Only the nearest neighbours are listed, so longer bonds may be left out.", "The remaining notes are on the crystal's structure and ground state.", "The gap in r²SCAN+rVV10 is typically 20 to 30% too narrow, by our tests."], "caution": "Some of these results are doubtful; see the notes after them.", "values": {"stable_charges": null, "transition_levels": null, "formation_energy_with_fermi_level_at_valence_band_top_eV": null, "formation_energy_with_fermi_level_in_mid_gap_eV": null}, "structure": {"cell": {"a": 4.054, "b": 5.099, "c": 8.654}, "sites": [["K", "2a", 0, 0.1093, 0], ["O", "2a", 0, 0.3009, 0.2903], ["O", "2b", 0.5, 0.2068, 0.6048], ["H", "2b", 0.5, 0.2739, 0.7106], ["H", "2b", 0.5, 0.3621, 0.5386], ["H", "4c", 0.1906, 0.4054, 0.3228], ["F", "2b", 0.5, 0.4028, 0.893]], "relaxed_in": "r²SCAN+rVV10", "starting_structure": "a calculated one from the Materials Project"}, "ground_state": {"method": "r²SCAN+rVV10", "program": "our DFT code", "energy_above_hull_meV_per_atom": 0, "magnetic_order": "none"}, "notes_on_the_results": {"notes": ["The band edges are HSE06's, by our DFT code, 7.3 eV apart. Aligned by the mean electrostatic potential, HSE06's valence-band top lies 0.94 eV below r²SCAN+rVV10's, and its conduction-band bottom 0.50 eV above r²SCAN+rVV10's, whose gap is 5.83 eV with the supercell's settings. Unless it is said below, a deep level stays put while those edges move, so its depth changes by that edge's shift.", "The defect's levels aren't settled, since at a charge of +2 the whole cell rearranged. Started from the same rearrangement, the perfect supercell gains nothing that matters in PBEsol, so the rearrangement is the defect's own, and reaches too far for this cell.", "The study goes on without counting those runs of the defect, so none of the numbers below is settled. As the Fermi level rises through the gap, the defect's charge goes from +1 to 0, then −2. (+1/0) lies 1.41 eV above the valence-band top and 5.87 eV below the conduction-band bottom. (0/−2) lies 4.76 eV above the valence-band top and 2.52 eV below the conduction-band bottom. It takes more than one electron at once, but there the charge −1 lies 0.05 eV higher, so near that a negative U isn't shown.", "At a charge of −2, it has 2 H at 1.03 to 1.20 Å, and 2 H atoms have moved 1.3 to 1.6 Å towards it. At a charge of 0, it has 1 H at 1.00 Å, and one O atom has moved 0.8 Å away from it. At a charge of +1, with one unpaired electron and 97% of the atoms' spin on two O, it has 1 H at 1.20 Å and 1 O at 1.32 Å, and one O atom has moved 0.7 Å away from it.", "Formation energy, not settled: 2.25 eV with the Fermi level in mid-gap (0.84 eV at the valence-band top and −2.78 eV at the conduction-band bottom), under the conditions of growth that favour the defect most, with a chemical potential, counted from the element at 0 K, of −1.10 eV for O, in equilibrium with O₂ gas at 1000 K and 1 bar. Under the conditions that favour it least, it costs 0.72 eV more. Where the energy is below zero, the defect would form until it had moved the Fermi level.", "At a charge of −2 the defect can capture a hole from the valence-band top, which frees 4.71 eV. Its luminescence isn't settled, since its levels aren't, so these numbers are only for information. The atoms then move, by 4.4 amu^½ Å in mass-weighted distance, and give 1.69 eV to phonons, so the emission peaks at 3.02 eV. Of that relaxation, 0.62 eV is the correction for the cell's size, mostly for the ions' polarisation beyond it. The motion and its forces are only those within the cell. By the forces that set off that motion, the phonons' mean energy is 76 meV, and so the Huang–Rhys factor is 22. That makes the band 0.85 eV wide at half its height in the cold, and 0.89 eV at 300 K. The two states' parabolas cross 1.3 eV up, which is the classical barrier to capture without light. Any error in HSE06's gap passes into these energies. This capture is at the level (−1/−2), 4.71 eV above the valence-band top and 2.56 eV below the conduction-band bottom. That isn't among the levels above, since the state at a charge of −1 misses being stable by 0.05 eV where it comes nearest. In that state, with one unpaired electron and 85% of the atoms' spin on one O, it has 3 H at 1.51 to 1.61 Å, and 2 H atoms have moved 1.1 to 1.3 Å off their sites.", "At a charge of +2 at least one starting structure didn't settle, or rearranged the whole cell, and is left out.", "These further numbers aren't settled. Another state at a charge of +2 isn't counted, since the whole cell rearranged. If it is counted, then by r²SCAN+rVV10's own states, at +2, +1, 0, −1 and −2, (+2/+1) lies 0.21 eV above the valence-band top."], "on_the_method": {"known_error": "This sort of defect wasn't checked systematically, but donors' levels deeper than 0.1 eV were 0.4 eV from measured ones on average, and anion vacancies' 0.6 eV; formation energies were 0.5 eV off for Schottky and Frenkel pairs, nearly all in halides, and a like calculation of neutral oxygen vacancies was 0.8 eV off."}}, "run_times": {"this_property": ["Our DFT code, r²SCAN single point, 2 runs (16 atoms): 8 s (48 k-points) and 15 s (210 k-points) on 4 vCPUs (AMD EPYC).", "Our DFT code, r²SCAN single point with band energies (16 atoms, 48 k-points, bands at 85 k-points): 7 s on 16 vCPUs (AMD EPYC).", "Our DFT code, r²SCAN single point with band energies, 2 runs (16 atoms, 48 k-points): 8 s (bands at 8 k-points) and 10 s (bands at 16 k-points) on 4 vCPUs (AMD EPYC).", "Our DFT code, HSE06 single point (16 atoms, 32 k-points): 20 s on 16 vCPUs (Intel Xeon).", "Our DFT code, r²SCAN single point with band energies (16 atoms, 108 k-points, bands at 4 k-points): 14 s on 4 vCPUs (Intel Xeon).", "Our DFT code, r²SCAN DFPT Γ-point phonons, permittivity and Born charges with their ground state (16 atoms, 48 k-points, further k-points of its own for the field's response): 39 s on 4 vCPUs (AMD EPYC 9R45).", "pydefect, finite-size charge corrections, 22 runs: 2 to 4 s each on 4 vCPUs, summing to 56 s.", "Its runs, timed or not, include those on the perfect crystal, and any on an element, but not those behind its hull of competing phases."]}}